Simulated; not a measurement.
{"formula": "Mg5In", "space_group": "Cm", "property": "orbital make-up of the electronic states", "method": {"name": "r²SCAN, with Löwdin's projections of the states", "program": "our DFT code", "known_error": "In our tests on 61 crystals, our DFT code and VASP agreed within 0.05 eV on a centre and 1 point on a share nine times in ten, but another choice of orbitals often changes a share by 10 to 60% of itself, and typically moves a centre by 0.1 eV, or by 0.3 for an early metal's d and 0.7 for a metal's p."}, "notes": ["Our DFT code projects the states on free atoms' orbitals, made orthogonal by Löwdin's method, and our own script averages over energy, so counts and shares are approximate.", "A shell's centre is the mean energy of the middle 80% of its filled states, over all its element's atoms, and its marks are the means around their 10% and 90% points. Its count includes its share of the bonds, so a formally empty shell has one too.", "Energies are from the Fermi level, and states are counted down to −17 eV. A shell may have gaps between its marks, so its centre is a mean and needn't be a level. Weight in a distant band can pull a mark far out, and the centre too.", "Densities of states are of both spins, and are converged to about 5%, except beside narrow peaks and in dips. Those at the Fermi level are averaged over about 0.1 eV, so beside a steep edge they take in its tail.", "These states are calculated without spin–orbit coupling, which would split In 5p."], "caution": "Some of these results are doubtful; see the notes after them.", "structure": {"cell": {"a": 11.677, "b": 3.226, "c": 7.461, "beta": 105.22}, "sites": [["Mg", "2a", 0, 0, 0], ["Mg", "2a", 0.0525, 0, 0.6107], ["Mg", "2a", 0.3311, 0, 0.6665], ["Mg", "2a", 0.385, 0, 0.2743], ["Mg", "2a", 0.6631, 0, 0.3344], ["In", "2a", 0.7213, 0, 0.9445]], "relaxed_in": "r²SCAN", "starting_structure": "a calculated one from the Alexandria database"}, "values": {"filled_shells": {"In 5s": {"electrons_per_atom": 1.6, "centre_eV": -5.54, "lower_mark_eV": -8.1, "upper_mark_eV": -1.5}, "In 5p": {"electrons_per_atom": 3.3, "centre_eV": -2.91, "lower_mark_eV": -5.9, "upper_mark_eV": -0.7}}, "states_at_the_fermi_level_per_eV_per_atom": 0.36, "mean_states_per_eV_per_atom_in_ranges_from_the_fermi_level": {"−1.5 to 0 eV": 0.36, "−0.3 to 0 eV": 0.38, "0 to 0.3 eV": 0.35, "0 to 1.5 eV": 0.42}, "shares_at_the_fermi_level_percent": {"In 5p": 18, "In 5s": 5, "the rest": 77}, "states_at_the_fermi_level_per_eV_per_atom_of_its_element": {"In 5s": 0.11, "In 5p": 0.39}}, "ground_state": {"method": "r²SCAN", "program": "our DFT code", "energy_above_hull_meV_per_atom": 25, "magnetic_order": "none"}, "notes_on_the_results": {"notes": ["Within 1.5 eV of the Fermi level the density of states, per eV and atom and averaged over about 0.1 eV, is highest (0.46) at +0.95 eV. Within 1.5 eV of the Fermi level it is lowest (0.33) at −0.40 eV.", "The rest of the states lies in shells that aren't named, such as most elements' outer s, or in no orbital, as between the atoms. At the Fermi level it is so large that the named shells are a poor description. Most metals' empty p shells aren't projected on, so their neighbours' counts and shares take in part of that weight.", "The remaining notes are on the crystal's structure and ground state.", "Another structure of this formula, one from the Materials Project in space group P-62m, lies 7 meV per atom below the crystal."]}, "run_times": {"this_property": ["Our DFT code, r²SCAN single point with density of states (6 atoms, 605 k-points, 3,969-point k-mesh for the density of states): 49 s on 16 vCPUs (Intel Xeon)."]}}